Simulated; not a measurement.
{"film": "amorphous In–Ga–Zn oxide (In:Ga:Zn = 1:2:1)", "defect": "an oxygen vacancy", "series": "Oxygen vacancies in amorphous In–Ga–Zn oxide (In:Ga:Zn = 1:2:1), from site to site", "method": "Plane-wave PAW DFT in our DFT code, at the one k-point (¼, ¼, ¼) and at the film's own fixed lattice. r²SCAN found the structures, with the middle of a smooth cutoff at 330 eV in the searches and then at 540 eV. HSE06, DD-PBE0 and HISS are single points at those structures, at 510 eV. DD-PBE0 has 1/ε∞ = 0.287 of exact exchange, by the film's calculated ε∞, and HISS is a double range-separated hybrid. An even number of electrons was relaxed without spin, and then tested for a lower magnetic state in r²SCAN, but in the hybrids only at saddles with a narrow gap. \"HSE06, relaxed\" is no single point, but has each structure converged again in HSE06. At each charge DFT relaxed starting structures about the site, and for a full shell that stayed there a learned potential proposed more. The lowest form at the site was taken, which needn't be the lowest in the cell. Where hops were searched, it then settled, step by step, into any lower minimum that it reaches with its electrons kept, either over less than 0.2 eV or, if that minimum is no hop away, by a way no higher than its lowest hop. Values are for the settled form unless they say otherwise. A vacancy lies at that O site of the perfect film which is left over when all O are matched to those by the least movement, so it can move while trapped electrons stay on some of the same metals. An ionised one often settles at another site, and its main level then includes that move. Annealing, which wasn't done, would let an ionised one find lower sites and the glass close up further about it, and so raise its levels. A formation energy has the Fermi level at the conduction edge, counts O from ½O₂ and H from ½H₂ at rest, and has Kumagai and Oba's correction for a charge's images. A level (q/q′) is the Fermi level at which those charges tie. Levels are counted from the same method's conduction edge in the perfect cell, with its atoms at rest, so a negative one is in the gap and a positive one in the band. That edge is at Γ, from a 2×2×2 mesh. Electrons that spread over more than a quarter of the atoms are the band's, and give no value. Atoms' shares and charges, lengths and harmonic wavenumbers are r²SCAN's. A free energy adds the ideal gas and three modes for each atom that comes or goes, and no other change in the film's vibrations or edges. To see whether the glass itself had relaxed, each full shell's form was undone, with any missing O put back in the best of up to 25 holes. A form one hop away wasn't, and may include such a gain. It's the end of one of the lowest few hops, and others may end lower. In, Ga and Zn count as bonded to O within 2.65, 2.35 and 2.5 Å, and to H within 2.45, 2.2 and 2.25. A bond to O is broken or made if it passes that by 0.15 Å on both sides. Coordinates are in Å from the O, the vacant site, the H or the middle of two H.", "film's_making": "The film is modelled by 8 cubic, periodic and stoichiometric cells of 171 atoms, with no surface and no hydrogen of their own. A learned potential cooled each from a melt, at 10 K/ps from 1,900 to 700 K, at no pressure. r²SCAN relaxed the cells to zero pressure, though a cube keeps a shear stress of about 1 GPa, and aged them: it put a vacancy (neutral, and +2) or a proton at each O, or a hydride beside each metal atom, relaxed, undid that and relaxed again, and kept any form that was over 0.04 eV lower with no O–O or metal–metal bond. A wider search can still find lower ones. A sputtered or ALD film isn't made so, and its structure may differ.", "known_errors": "At 34 sites r²SCAN's search was repeated with twice the effort and another seed. Of their 60 forms, 49 kept their energy within 0.05 eV. Seven came out lower, by up to 0.4 eV (about 30% of r²SCAN's gap), and four higher, by up to 0.75. Forms in five compositions were relaxed again in cells eight times as large, in r²SCAN at the lower cutoff and with no new search. Some bare vacancies then gave their electrons to the band, and fell by 0.4 to 1.5 eV (30% of r²SCAN's gap or more), so the small cell can hold forms that a film wouldn't. They were all three neutral ones whose filled level lay within 0.3 eV of the conduction edge, three of 13 from there to 0.7, and seven of nine at +1 within 0.6, but none of 13 deeper forms. With electrons kept at the defect, 39 levels moved by 0.05 eV (root mean square; 4% of that gap), and 81 formation energies by 0.06, but 20 others, in which more than five atoms move over 0.5 Å, by 0.18 (15%). At the same structures, 16 r²SCAN levels differed in VASP by 0.04 eV, and 40 formation energies by 0.07 (root mean squares; 3 and 5% of the gap). From each method's conduction edge, 29 levels lay on average 0.57 eV higher in r²SCAN than in the RPA with G₀W₀'s edge, and 0.40 higher in HSE06 (19 and 14% of G₀W₀'s gap). DD-PBE0's and HISS's differed from the RPA's by 2 and 5% of it (root mean squares), though their gaps are 17% wider. Where the ionised vacancy barely stays at its site, how far it settles depends on the search. ", "lab_check": "We found no measured thermodynamic level or formation energy of this defect in an amorphous film, so those and their trends with composition are unchecked. In crystalline ZnO, each method makes the vacancy deep, with no stable +1 charge, as is observed. Its filled level's depth there was 32% (1.0 eV) less than its absorption peak's energy in HSE06, which misses our bar of 0.8 eV, and 9 to 11% less in DD-PBE0 and HISS. With no bar set, 53 neutral vacancies' filled levels in amorphous InGaZnO₄ were compared with the mean optical depths of states in two sorts of transistor, which were put down to vacancies only by comparison with DFT. On average HSE06's were 17 and 31% too shallow, DD-PBE0's 36 and 13% too deep, and HISS's within 15%. HSE06's gap of amorphous InGaZnO₄ is 21% under measured ones, and DD-PBE0's and HISS's are 8 to 9% over.", "cell": {"atoms": "In18 Ga36 Zn18 O99", "side_Å": 12.81, "film's_density_g/cm³": 5.66}, "site": "cell 7, site 159 (Ga2Zn), an O that was chosen at random, apart from its cell's others", "that_O_in_the_perfect_film": {"its_metals_(and_how_many_O_each_has)": "Ga at 1.84 Å (5 O), Ga at 1.87 Å (4 O), Zn at 2.33 Å (6 O)", "Bader_charge_e": -1.3, "electron's_potential_energy_over_the_mean_at_O_eV": 0.44, "atoms_within_3.5_Å_xyz": "O 0.00 0.00 0.00; Ga -1.55 -0.75 -0.65; Ga 0.65 1.22 -1.26; Zn 0.36 -1.66 1.60; O -0.41 2.64 -0.71; O -0.70 -1.89 -2.03; O -0.66 -0.41 2.76; Ga -0.11 2.66 1.12; O -2.87 -0.13 0.57; O -1.28 -2.60 0.40; O 2.18 -1.44 -1.39; O 2.38 1.65 -0.91; O -2.25 0.24 -2.14; Ga -2.19 0.43 2.17; O 1.61 2.23 1.74; O 0.66 0.81 -3.14; O -1.65 2.21 2.07; Zn 1.15 -1.28 -2.99"}, "cell's_gap_eV": {"r²SCAN": 1.63, "HSE06": 2.77, "DD-PBE0": 3.84, "HISS": 3.74, "HSE06, relaxed": 2.82}, "calculated_static_permittivity_in_the_correction": 12.2, "charges": [{"charge": "+2", "starting_structures": "29, of which 2 went to another place or bonding", "film's_change": {"furthest_move": "Ga by 0.83 Å", "move_over_0.5_Å": "2 Ga and 1 Zn", "bonds_broken": "1 Zn–O", "bonds_made": "2 Ga–O and 1 Zn–O"}, "atoms_within_3.5_Å_xyz": "Ga -2.08 -1.09 -0.79; Zn 0.23 -1.98 1.75; O -0.45 2.50 -0.76; O -0.58 -0.41 2.58; Ga 0.90 1.82 -1.76; O 2.00 -1.44 -1.28; O -0.82 -1.92 -1.89; Ga -0.11 2.67 1.07; O 2.37 1.55 -0.84; O -2.92 -0.10 0.56; O -1.38 -2.69 0.48; Ga -2.19 0.41 2.16; O -2.32 0.23 -2.12; O 1.59 2.24 1.71; O -1.64 2.18 2.01; O 0.71 0.78 -3.33", "formation_energy_eV": {"r²SCAN": 3.32, "HSE06": 3.51, "DD-PBE0": 4.45, "HISS": 4.59, "HSE06, relaxed": 3.56}, "of_which_the_images'_correction_in_r²SCAN_eV": 0.47, "a_lower_form_one_hop_away": {"hop": "the vacancy moves", "barrier_in_r²SCAN_eV": 0.54, "formation_energy_eV": {"r²SCAN": 2.09, "HSE06": 2.14, "DD-PBE0": 3.0, "HISS": 2.88, "HSE06, relaxed": 2.19}}}, {"charge": "+1", "starting_structures": "4, of which 1 gave electrons to the conduction band", "trapped_electrons": {"of_the_highest_filled_level": "Ga with 3 O has 40% (and gains 0.56 e)"}, "film's_change": {"furthest_move": "Ga by 0.80 Å", "move_over_0.5_Å": "1 Ga and 1 Zn", "bonds_broken": "1 Ga–O and 1 Zn–O", "bonds_made": "1 Ga–O and 1 Zn–O"}, "trapped_electrons'_Kohn–Sham_level_eV": {"r²SCAN": -0.78, "HSE06": -1.34, "DD-PBE0": -2.29, "HISS": -1.95, "HSE06, relaxed": -1.35}, "formation_energy_eV": {"r²SCAN": 3.88, "HSE06": 3.91, "DD-PBE0": 4.41, "HISS": 4.6, "HSE06, relaxed": 3.93}, "of_which_the_images'_correction_in_r²SCAN_eV": 0.13}, {"charge": "0", "starting_structures": "36, of which 6 gave electrons to the conduction band", "trapped_electrons": {"of_the_highest_filled_level": "Ga with 3 O has 23% (and gains 0.71 e), Ga with 3 O has 17% (and gains 0.50 e)", "closest_of_those_metals": "Ga–Ga at 2.44 Å, against 3.01 in the perfect film"}, "film's_change": {"furthest_move": "Zn by 0.66 Å", "move_over_0.5_Å": "1 Zn and 1 Ga", "bonds_broken": "1 Ga–O and 1 Zn–O", "bonds_made": "1 Zn–O"}, "atoms_within_3.5_Å_xyz": "Ga -1.29 -0.30 -0.81; Ga 0.55 1.23 -1.30; Zn 0.21 -1.97 1.75; O -0.58 -0.40 2.65; O -0.78 -1.82 -1.94; O -2.73 -0.14 0.47; O 2.04 -1.43 -1.30; O -0.42 2.72 -0.69; O 2.28 1.60 -0.86; Ga -0.12 2.74 1.14; Ga -2.16 0.40 2.13; O -1.21 -2.83 0.57; O 1.57 2.24 1.75; O -2.32 0.30 -2.28; O 0.64 0.83 -3.23; O -1.65 2.20 2.05; Zn 1.17 -1.25 -3.00", "trapped_electrons'_Kohn–Sham_level_eV": {"r²SCAN": -1.26, "HSE06": -1.97, "DD-PBE0": -2.94, "HISS": -2.63, "HSE06, relaxed": -2.01}, "formation_energy_eV": {"r²SCAN": 3.59, "HSE06": 3.38, "DD-PBE0": 3.43, "HISS": 3.66, "HSE06, relaxed": 3.37}}], "level_(+2/0)_from_the_conduction_edge_eV": {"r²SCAN": 0.14, "HSE06": -0.07, "DD-PBE0": -0.51, "HISS": -0.47, "HSE06, relaxed": -0.1}, "that_level_with_the_lower_forms_one_hop_away_eV": {"r²SCAN": 0.75, "HSE06": 0.62, "DD-PBE0": 0.21, "HISS": 0.39, "HSE06, relaxed": 0.59}, "stable_charge_at_the_conduction_edge,_before_any_hop": {"r²SCAN": "+2", "HSE06": "0", "DD-PBE0": "0", "HISS": "0", "HSE06, relaxed": "0"}, "those_methods_agree_on_it": false, "levels_with_every_charge_at_the_chosen_site_eV": {"(+2/+1)": {"r²SCAN": 0.56, "HSE06": 0.4, "DD-PBE0": -0.04, "HISS": 0.01, "HSE06, relaxed": 0.37}, "(+1/0)": {"r²SCAN": -0.29, "HSE06": -0.53, "DD-PBE0": -0.98, "HISS": -0.94, "HSE06, relaxed": -0.56}}, "correlation_energy_U_there,_the_second_electron's_level_less_the_first's_eV": {"r²SCAN": -0.85, "HSE06": -0.93, "DD-PBE0": -0.94, "HISS": -0.95, "HSE06, relaxed": -0.93}, "notes": ["In HSE06, DD-PBE0, HISS and relaxed HSE06, the other charge is the stable one after that hop."], "note_on_the_runs": "A run of rough relaxations has up to four, with the time of all and the steps of the longest.", "run_times": ["rough r²SCAN relaxations of a search, in our DFT code, 25 runs (170 to 171 atoms): 40 to 390 s each on 8 vCPUs (AMD EPYC, Intel Xeon).", "relaxations with a learned potential, and not DFT, 2 runs (170 atoms): 5 to 8 s each on one shared H100.", "r²SCAN relaxation and single point, in our DFT code, 5 runs (170 to 171 atoms): 199 to 416 s each on 8 vCPUs (AMD EPYC).", "single points in HSE06, DD-PBE0, HISS, with the search for lower states, in our DFT code, 4 runs (170 to 171 atoms): 40 to 85 s each on one H200.", "HSE06 relaxation and single point, in our DFT code, 4 runs (170 to 171 atoms): 22 to 48 s each on one H200.", "rough r²SCAN relaxations of a search, in our DFT code (170 atoms): 326 s on 4 vCPUs (AMD EPYC).", "the molecule O₂ in each method, in our DFT code (2 atoms): 88 s on one H200.", "r²SCAN force constants by finite differences, in our DFT code (171 atoms): 185 s on 8 vCPUs (AMD EPYC).", "r²SCAN relaxation and single point, in our DFT code (171 atoms): 12 s on one H200.", "single points in r²SCAN, HSE06, DD-PBE0, HISS, with the search for lower states, in our DFT code (171 atoms): 122 s on one H200.", "single points in HSE06, with the search for lower states, in our DFT code (171 atoms): 40 s on one H200."]}